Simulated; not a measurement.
{"formula": "K3Th2NpN6", "space_group": "C2/m", "property": "band gap", "method": {"name": "HSE06, without phonons or spin–orbit coupling, but for the values that name the coupling", "program": "dft", "known_error": "In our three tests on gaps that end in an empty f level, HSE06 without spin–orbit coupling lay 0 to 1.1 eV above the measured optical gap."}, "notes": ["The change that spin–orbit coupling makes to the gap is from HSE06 made self-consistent with it.", "Coordinates of k are in the reciprocal axes of the conventional cell."], "values": {"band_gap_eV": 2.12, "gap_type": "indirect", "valence_top_at": "zone-boundary point k = (0, 0, 0.5)", "conduction_bottom_at": "zone-boundary point k = (0, 1, 0.5)", "least_direct_gap_eV": 2.17, "least_direct_gap_at": "zone-boundary point k = (0, 0, 0.5)", "band_gap_with_spin_orbit_eV": 1.85, "gap_type_with_spin_orbit": "direct, or nearly so", "least_direct_gap_with_spin_orbit_eV": 1.85}, "structure": {"cell": {"a": 6.278, "b": 10.882, "c": 6.748, "beta": 107.99}, "sites": [["K", "2a", 0, 0, 0], ["K", "4g", 0, 0.3393, 0], ["Th", "4h", 0, 0.1668, 0.5], ["Np", "2d", 0, 0.5, 0.5], ["N", "4i", 0.255, 0, 0.6641], ["N", "8j", 0.2041, 0.3505, 0.6652]], "relaxed_in": "r²SCAN", "starting_structure": "a calculated one from the Alexandria database"}, "ground_state": {"method": "r²SCAN", "program": "dft", "energy_above_hull_meV_per_atom": 38, "band_gap_eV": 0.82, "band_gap_with_spin_orbit_eV": 0.66, "magnetic_order": "none"}, "notes_on_the_results": {"notes": ["The coupling changes the ground state's gap by at most a third, and on average narrows its direct gaps by under a third of the least one, so the bands are taken not to be inverted by it."]}, "run_times": {"this_property": ["HSE06 single point with band energies, 3 runs (12 atoms): from 53 s (36 k-points, bands at 3 k-points) to 2.7 min (80 k-points, bands at 3 k-points) on 16 vCPUs (Intel Xeon), summing to 5.2 min.", "HSE06+SOC single point with band energies (12 atoms, 45 k-points, bands at 2 k-points): 14 min on 16 vCPUs (Intel Xeon).", "Together these used 5.1 vCPU-hours."]}}